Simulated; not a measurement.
{"material": "amorphous Zn₀.₆Sc₀.₄O₁.₀₃N₀.₁₁ on GaN", "family": "amorphous insulators on GaN and silicon carbide", "design": {"channel": "GaN", "host": "Zn", "guest": "Sc", "share": 0.4, "nitrogen": 0.1}, "what": "one periodic stack of amorphous Zn₀.₆Sc₀.₄O₁.₀₃N₀.₁₁ and GaN(0001), with two interfaces", "formula": "Ga120Sc24Zn36H18N128O69", "method": "Quenched from the melt with the learned potential PET-MAD, and partly relaxed in r²SCAN with the channel's inner planes held. The barriers use this stack's line-up, HSE06 edges for the channel, and dielectric-dependent PBE0 edges for the vibrating glass. The channel is two mirrored halves, whose backs are capped with hydrogen and face each other across a gap.", "check_against_measurements": {"summary": "Barriers for holes were compared with 18 photoemission values from three groups, mostly of simple oxides on GaN. A change of insulator within one group's values was 0.63 eV off, against 1.03 eV for predicting no change, but among the metal oxides alone it was hardly better than predicting no change. Barriers for electrons failed the same check (1.6 eV off, no better than no change), and oxynitrides, the interface's own dipole and the other properties are unchecked.", "properties": {"barrier for holes": {"bar": "missed, with an error in a change of 0.63 eV, where 0.5 was allowed and predicting no change gives 1.03", "least_change_taken_as_resolved": "0.65 eV"}}, "failed": {"barrier for electrons": "an error in a change of 1.63 eV, against a bar of 0.50 and 1.60 for predicting no change"}}, "known_limit": "Against 12 measured cases on GaN and SiC, ten of this method's conduction edges were within about 0.8 eV, as often high as low. MgO's was about 3 eV too low, and that of an oxide of Al and Ti 1.5 eV too high. So a change in the barrier for electrons between insulators was no better than predicting none.", "caveats": ["By our own rule, a cell is partly crystallised if its cations' strongest Bragg peak is over half a perfect crystal's. Glassy ones have 0.15 to 0.4 of it, and some lie between.", "The hybrid's gaps of these glasses can miss those of real films by about 2 eV either way. Silica's is 9.9 eV against a measured 8.9 (Afanas'ev and Stesmans, 2000), and MgO's barriers on GaN are 2.3 eV for holes and 0.1 for electrons, against a measured 1.2 and 2.8 (Supardan and colleagues, 2019)."], "against_photoemission": "This very pair wasn't compared. In the check's ZnO on GaN, the barrier for holes is 0.71 eV below one group's measured value. Nitrogen moves the valence edge, and this design may miss by another amount.", "quench_ps": 13.8, "partly_crystallised": false, "strongest_bragg_peak_of_the_cations": 0.246, "barriers_ev": {"electrons": 0.059, "holes": 0.465}, "r2scan_gap_at_one_k_point_ev": 1.882, "largest_force_left_ev_angstrom": 0.072, "structure_from_learned_potential": {"lattice_angstrom": [[9.567, 5.524, 0.0], [-9.567, 5.524, 0.0], [0.0, 0.0, 48.897]], "sites_fractional": [["Ga", 0.9985, 0.5002, 0.571], ["Ga", 0.1682, 0.8341, 0.5734], ["Ga", 0.9999, 0.998, 0.5761], ["Ga", 0.1704, 0.3358, 0.5747], ["Ga", 0.3354, 0.6692, 0.5739], ["Ga", 0.3391, 0.1677, 0.5768], ["Ga", 0.4985, 0.501, 0.5745], ["Ga", 0.6663, 0.8308, 0.5734], ["Ga", 0.5051, 0.0017, 0.5742], ["Ga", 0.6678, 0.3319, 0.5727], ["Ga", 0.8306, 0.6651, 0.5729], ["Ga", 0.838, 0.1687, 0.5732], ["N", 0.1683, 0.6678, 0.5603], ["N", 0.3368, 0.0015, 0.5614], ["N", 0.1693, 0.1667, 0.5623], ["N", 0.3332, 0.5015, 0.5609], ["N", 0.5015, 0.8343, 0.5607], ["N", 0.5003, 0.3341, 0.5613], ["N", 0.6645, 0.6649, 0.5602], ["N", 0.8346, 0.9993, 0.5612], ["N", 0.6704, 0.1664, 0.5603], ["N", 0.8317, 0.4998, 0.5595], ["N", 0.0001, 0.833, 0.561], ["N", 0.004, 0.3341, 0.5604], ["Ga", 0.1675, 0.6674, 0.5205], ["Ga", 0.3341, 0.001, 0.5213], ["Ga", 0.1672, 0.1663, 0.5219], ["Ga", 0.3332, 0.5, 0.521], ["Ga", 0.5002, 0.8336, 0.5208], ["Ga", 0.4992, 0.3331, 0.5212], ["Ga", 0.666, 0.6661, 0.5206], ["Ga", 0.834, 0.9997, 0.5211], ["Ga", 0.6671, 0.1663, 0.5206], ["Ga", 0.8326, 0.5, 0.5201], ["Ga", 0.0001, 0.8338, 0.521], ["Ga", 0.0009, 0.3329, 0.5205], ["N", 0.0, 0.5, 0.5076], ["N", 0.1667, 0.8333, 0.5076], ["N", 0.0, 0.0, 0.5076], ["N", 0.1667, 0.3333, 0.5076], ["N", 0.3333, 0.6667, 0.5076], ["N", 0.3333, 0.1667, 0.5076], ["N", 0.5, 0.5, 0.5076], ["N", 0.6667, 0.8333, 0.5076], ["N", 0.5, 0.0, 0.5076], ["N", 0.6667, 0.3333, 0.5076], ["N", 0.8333, 0.6667, 0.5076], ["N", 0.8333, 0.1667, 0.5076], ["Ga", 0.0, 0.5, 0.4676], ["Ga", 0.1667, 0.8333, 0.4676], ["Ga", 0.0, 0.0, 0.4676], ["Ga", 0.1667, 0.3333, 0.4676], ["Ga", 0.3333, 0.6667, 0.4676], ["Ga", 0.3333, 0.1667, 0.4676], ["Ga", 0.5, 0.5, 0.4676], ["Ga", 0.6667, 0.8333, 0.4676], ["Ga", 0.5, 0.0, 0.4676], ["Ga", 0.6667, 0.3333, 0.4676], ["Ga", 0.8333, 0.6667, 0.4676], ["Ga", 0.8333, 0.1667, 0.4676], ["N", 0.1667, 0.6667, 0.4545], ["N", 0.3333, 1.0, 0.4545], ["N", 0.1667, 0.1667, 0.4545], ["N", 0.3333, 0.5, 0.4545], ["N", 0.5, 0.8333, 0.4545], ["N", 0.5, 0.3333, 0.4545], ["N", 0.6667, 0.6667, 0.4545], ["N", 0.8333, 1.0, 0.4545], ["N", 0.6667, 0.1667, 0.4545], ["N", 0.8333, 0.5, 0.4545], ["N", 0.0, 0.8333, 0.4545], ["N", 1.0, 0.3333, 0.4545], ["Ga", 0.1667, 0.6667, 0.4145], ["Ga", 0.3333, 1.0, 0.4145], ["Ga", 0.1667, 0.1667, 0.4145], ["Ga", 0.3333, 0.5, 0.4145], ["Ga", 0.5, 0.8333, 0.4145], ["Ga", 0.5, 0.3333, 0.4145], ["Ga", 0.6667, 0.6667, 0.4145], ["Ga", 0.8333, 1.0, 0.4145], ["Ga", 0.6667, 0.1667, 0.4145], ["Ga", 0.8333, 0.5, 0.4145], ["Ga", 0.0, 0.8333, 0.4145], ["Ga", 1.0, 0.3333, 0.4145], ["N", 0.0, 0.5, 0.4014], ["N", 0.1667, 0.8333, 0.4014], ["N", 0.0, 0.0, 0.4014], ["N", 0.1667, 0.3333, 0.4014], ["N", 0.3333, 0.6667, 0.4014], ["N", 0.3333, 0.1667, 0.4014], ["N", 0.5, 0.5, 0.4014], ["N", 0.6667, 0.8333, 0.4014], ["N", 0.5, 0.0, 0.4014], ["N", 0.6667, 0.3333, 0.4014], ["N", 0.8333, 0.6667, 0.4014], ["N", 0.8333, 0.1667, 0.4014], ["Ga", 0.0, 0.5, 0.3613], ["Ga", 0.1667, 0.8333, 0.3613], ["Ga", 0.0, 0.0, 0.3613], ["Ga", 0.1667, 0.3333, 0.3613], ["Ga", 0.3333, 0.6667, 0.3613], ["Ga", 0.3333, 0.1667, 0.3613], ["Ga", 0.5, 0.5, 0.3613], ["Ga", 0.6667, 0.8333, 0.3613], ["Ga", 0.5, 0.0, 0.3613], ["Ga", 0.6667, 0.3333, 0.3613], ["Ga", 0.8333, 0.6667, 0.3613], ["Ga", 0.8333, 0.1667, 0.3613], ["N", 0.1667, 0.6667, 0.3483], ["N", 0.3333, 1.0, 0.3483], ["N", 0.1667, 0.1667, 0.3483], ["N", 0.3333, 0.5, 0.3483], ["N", 0.5, 0.8333, 0.3483], ["N", 0.5, 0.3333, 0.3483], ["N", 0.6667, 0.6667, 0.3483], ["N", 0.8333, 1.0, 0.3483], ["N", 0.6667, 0.1667, 0.3483], ["N", 0.8333, 0.5, 0.3483], ["N", 0.0, 0.8333, 0.3483], ["N", 1.0, 0.3333, 0.3483], ["H", 0.3333, 1.0, 0.3274], ["H", 0.1667, 0.1667, 0.3274], ["H", 0.3333, 0.5, 0.3274], ["H", 0.5, 0.8333, 0.3274], ["H", 0.6667, 0.6667, 0.3274], ["H", 0.6667, 0.1667, 0.3274], ["H", 0.8333, 0.5, 0.3274], ["H", 0.0, 0.8333, 0.3274], ["H", 1.0, 0.3333, 0.3274], ["Ga", 0.9948, 0.4961, 0.0012], ["Ga", 0.1643, 0.8307, 0.9982], ["Ga", 0.9943, 0.9959, 0.0003], ["Ga", 0.1641, 0.3349, 0.0006], ["Ga", 0.3343, 0.6682, 0.0001], ["Ga", 0.3244, 0.1616, 0.0008], ["Ga", 0.496, 0.4969, 0.9995], ["Ga", 0.6657, 0.8299, 0.0007], ["Ga", 0.4968, 0.0007, 0.0008], ["Ga", 0.6561, 0.3268, 0.9985], ["Ga", 0.8297, 0.6607, 0.9969], ["Ga", 0.8289, 0.1644, 0.9991], ["N", 0.1654, 0.6658, 0.0123], ["N", 0.3271, 0.9962, 0.013], ["N", 0.1599, 0.1652, 0.0132], ["N", 0.332, 0.5011, 0.0129], ["N", 0.4995, 0.8332, 0.0131], ["N", 0.4913, 0.3294, 0.0131], ["N", 0.6644, 0.6621, 0.0126], ["N", 0.8295, 0.9986, 0.013], ["N", 0.6645, 0.1655, 0.0133], ["N", 0.8266, 0.495, 0.0127], ["N", 0.9971, 0.8288, 0.0119], ["N", 0.9956, 0.3297, 0.0133], ["Ga", 0.1667, 0.6671, 0.0528], ["Ga", 0.3322, 0.9992, 0.0531], ["Ga", 0.1658, 0.1665, 0.0531], ["Ga", 0.3337, 0.5003, 0.053], ["Ga", 0.5002, 0.8335, 0.0531], ["Ga", 0.4996, 0.3331, 0.0529], ["Ga", 0.667, 0.6658, 0.0527], ["Ga", 0.833, 0.0003, 0.053], ["Ga", 0.6671, 0.1673, 0.0529], ["Ga", 0.8318, 0.4996, 0.0525], ["Ga", 0.9995, 0.832, 0.0523], ["Ga", 0.9991, 0.3325, 0.0531], ["N", 0.0, 0.5, 0.0662], ["N", 0.1667, 0.8333, 0.0662], ["N", 0.0, 0.0, 0.0662], ["N", 0.1667, 0.3333, 0.0662], ["N", 0.3333, 0.6667, 0.0662], ["N", 0.3333, 0.1667, 0.0662], ["N", 0.5, 0.5, 0.0662], ["N", 0.6667, 0.8333, 0.0662], ["N", 0.5, 0.0, 0.0662], ["N", 0.6667, 0.3333, 0.0662], ["N", 0.8333, 0.6667, 0.0662], ["N", 0.8333, 0.1667, 0.0662], ["Ga", 0.0, 0.5, 0.1062], ["Ga", 0.1667, 0.8333, 0.1062], ["Ga", 0.0, 0.0, 0.1062], ["Ga", 0.1667, 0.3333, 0.1062], ["Ga", 0.3333, 0.6667, 0.1062], ["Ga", 0.3333, 0.1667, 0.1062], ["Ga", 0.5, 0.5, 0.1062], ["Ga", 0.6667, 0.8333, 0.1062], ["Ga", 0.5, 0.0, 0.1062], ["Ga", 0.6667, 0.3333, 0.1062], ["Ga", 0.8333, 0.6667, 0.1062], ["Ga", 0.8333, 0.1667, 0.1062], ["N", 0.1667, 0.6667, 0.1193], ["N", 0.3333, 1.0, 0.1193], ["N", 0.1667, 0.1667, 0.1193], ["N", 0.3333, 0.5, 0.1193], ["N", 0.5, 0.8333, 0.1193], ["N", 0.5, 0.3333, 0.1193], ["N", 0.6667, 0.6667, 0.1193], ["N", 0.8333, 1.0, 0.1193], ["N", 0.6667, 0.1667, 0.1193], ["N", 0.8333, 0.5, 0.1193], ["N", 0.0, 0.8333, 0.1193], ["N", 1.0, 0.3333, 0.1193], ["Ga", 0.1667, 0.6667, 0.1593], ["Ga", 0.3333, 1.0, 0.1593], ["Ga", 0.1667, 0.1667, 0.1593], ["Ga", 0.3333, 0.5, 0.1593], ["Ga", 0.5, 0.8333, 0.1593], ["Ga", 0.5, 0.3333, 0.1593], ["Ga", 0.6667, 0.6667, 0.1593], ["Ga", 0.8333, 1.0, 0.1593], ["Ga", 0.6667, 0.1667, 0.1593], ["Ga", 0.8333, 0.5, 0.1593], ["Ga", 0.0, 0.8333, 0.1593], ["Ga", 1.0, 0.3333, 0.1593], ["N", 0.0, 0.5, 0.1724], ["N", 0.1667, 0.8333, 0.1724], ["N", 0.0, 0.0, 0.1724], ["N", 0.1667, 0.3333, 0.1724], ["N", 0.3333, 0.6667, 0.1724], ["N", 0.3333, 0.1667, 0.1724], ["N", 0.5, 0.5, 0.1724], ["N", 0.6667, 0.8333, 0.1724], ["N", 0.5, 0.0, 0.1724], ["N", 0.6667, 0.3333, 0.1724], ["N", 0.8333, 0.6667, 0.1724], ["N", 0.8333, 0.1667, 0.1724], ["Ga", 0.0, 0.5, 0.2125], ["Ga", 0.1667, 0.8333, 0.2125], ["Ga", 0.0, 0.0, 0.2125], ["Ga", 0.1667, 0.3333, 0.2125], ["Ga", 0.3333, 0.6667, 0.2125], ["Ga", 0.3333, 0.1667, 0.2125], ["Ga", 0.5, 0.5, 0.2125], ["Ga", 0.6667, 0.8333, 0.2125], ["Ga", 0.5, 0.0, 0.2125], ["Ga", 0.6667, 0.3333, 0.2125], ["Ga", 0.8333, 0.6667, 0.2125], ["Ga", 0.8333, 0.1667, 0.2125], ["N", 0.1667, 0.6667, 0.2256], ["N", 0.3333, 1.0, 0.2256], ["N", 0.1667, 0.1667, 0.2256], ["N", 0.3333, 0.5, 0.2256], ["N", 0.5, 0.8333, 0.2256], ["N", 0.5, 0.3333, 0.2256], ["N", 0.6667, 0.6667, 0.2256], ["N", 0.8333, 1.0, 0.2256], ["N", 0.6667, 0.1667, 0.2256], ["N", 0.8333, 0.5, 0.2256], ["N", 0.0, 0.8333, 0.2256], ["N", 1.0, 0.3333, 0.2256], ["H", 0.3333, 1.0, 0.2464], ["H", 0.1667, 0.1667, 0.2464], ["H", 0.3333, 0.5, 0.2464], ["H", 0.5, 0.8333, 0.2464], ["H", 0.6667, 0.6667, 0.2464], ["H", 0.6667, 0.1667, 0.2464], ["H", 0.8333, 0.5, 0.2464], ["H", 0.0, 0.8333, 0.2464], ["H", 1.0, 0.3333, 0.2464], ["O", 0.9584, 0.3811, 0.8654], ["O", 0.3483, 0.193, 0.7954], ["O", 0.4893, 0.5952, 0.9099], ["O", 0.9866, 0.6735, 0.6542], ["Sc", 0.8056, 0.4048, 0.8821], ["O", 0.9488, 0.9759, 0.863], ["Zn", 0.015, 0.3574, 0.6283], ["N", 0.6345, 0.3122, 0.9602], ["O", 0.236, 0.8397, 0.8454], ["Zn", 0.2661, 0.6704, 0.7377], ["Sc", 0.3759, 0.7812, 0.8362], ["Zn", 0.7287, 0.3496, 0.6935], ["O", 0.6725, 0.9904, 0.6563], ["O", 0.6723, 0.3245, 0.6104], ["Sc", 0.1535, 0.4524, 0.8784], ["Zn", 0.0026, 0.4138, 0.6817], ["Zn", 0.0496, 0.7277, 0.7456], ["Zn", 0.1619, 0.1164, 0.783], ["Sc", 0.2917, 0.0062, 0.9336], ["O", 0.3355, 0.681, 0.6119], ["O", 0.9866, 0.9928, 0.9624], ["O", 0.9969, 0.4929, 0.9632], ["Sc", 0.9303, 0.1736, 0.7915], ["O", 0.5531, 0.528, 0.7689], ["N", 0.8266, 0.6536, 0.9577], ["Sc", 0.8212, 0.4911, 0.6333], ["O", 0.7194, 0.8192, 0.7876], ["Sc", 0.994, 0.3315, 0.9374], ["O", 0.6018, 0.4177, 0.8797], ["O", 0.9499, 0.3572, 0.7847], ["Zn", 0.9836, 0.8268, 0.9435], ["O", 0.5, 0.4534, 0.8237], ["Sc", 0.7158, 0.5851, 0.7431], ["Zn", 0.1709, 0.1593, 0.6228], ["N", 0.1203, 0.6111, 0.7606], ["O", 0.7911, 0.0872, 0.8225], ["O", 0.7437, 0.0687, 0.7636], ["Zn", 0.9904, 0.8223, 0.6276], ["O", 0.8177, 0.6562, 0.6107], ["O", 0.1673, 0.8236, 0.9584], ["N", 0.9966, 0.9942, 0.6157], ["Sc", 0.641, 0.1544, 0.9382], ["Zn", 0.762, 0.9242, 0.849], ["O", 0.7488, 0.3919, 0.8316], ["O", 0.6533, 0.4814, 0.6524], ["Zn", 0.1627, 0.6494, 0.9465], ["O", 0.6509, 0.7075, 0.8447], ["O", 0.9004, 0.7692, 0.7523], ["O", 0.4877, 0.0004, 0.9633], ["O", 0.9755, 0.0399, 0.7712], ["Sc", 0.9021, 0.7015, 0.6871], ["Zn", 0.7925, 0.2381, 0.8422], ["Sc", 0.6972, 0.5464, 0.8453], ["Zn", 0.5075, 0.3416, 0.6281], ["O", 0.1084, 0.9447, 0.9106], ["Zn", 0.1428, 0.173, 0.9456], ["O", 0.8291, 0.1642, 0.9605], ["Zn", 0.5215, 0.6927, 0.6977], ["Zn", 0.6926, 0.1703, 0.6307], ["O", 0.9862, 0.4979, 0.6087], ["O", 0.1741, 0.3401, 0.6139], ["O", 0.6641, 0.8219, 0.6115], ["O", 0.3506, 0.2406, 0.9113], ["Zn", 0.3221, 0.5256, 0.6362], ["Zn", 0.3421, 0.9972, 0.6281], ["Sc", 0.663, 0.6681, 0.9393], ["Sc", 0.5551, 0.6463, 0.8027], ["Sc", 0.4726, 0.1989, 0.8809], ["O", 0.0891, 0.7521, 0.7064], ["O", 0.4953, 0.6633, 0.6591], ["O", 0.6588, 0.1991, 0.8716], ["Sc", 0.9153, 0.8305, 0.7927], ["O", 0.3459, 0.6823, 0.961], ["O", 0.2383, 0.3282, 0.8689], ["O", 0.5633, 0.8805, 0.86], ["O", 0.1194, 0.9323, 0.8002], ["O", 0.6593, 0.7292, 0.7242], ["Sc", 0.3002, 0.0054, 0.8205], ["N", 0.4579, 0.0614, 0.9103], ["O", 0.8143, 0.7972, 0.6652], ["O", 0.1632, 0.5095, 0.9182], ["N", 0.0181, 0.1735, 0.9157], ["O", 0.6576, 0.9811, 0.9202], ["O", 0.2973, 0.1494, 0.9625], ["Sc", 0.838, 0.0004, 0.9343], ["Sc", 0.2202, 0.7243, 0.6811], ["Sc", 0.1612, 0.5117, 0.7955], ["O", 0.3594, 0.8961, 0.6608], ["O", 0.4884, 0.5047, 0.6124], ["O", 0.7671, 0.5303, 0.7071], ["Zn", 0.5143, 0.8534, 0.9474], ["O", 0.1689, 0.83, 0.6118], ["Zn", 0.5613, 0.9995, 0.8877], ["O", 0.8547, 0.1781, 0.6118], ["Zn", 0.5087, 0.8355, 0.6319], ["O", 0.3138, 0.6179, 0.8624], ["O", 0.8283, 0.0239, 0.7136], ["Zn", 0.3299, 0.5142, 0.9418], ["O", 0.3674, 0.7256, 0.7071], ["O", 0.4861, 0.4941, 0.9605], ["O", 0.0709, 0.5774, 0.8197], ["O", 0.6125, 0.1571, 0.7045], ["Zn", 0.7758, 0.9322, 0.6806], ["O", 0.3751, 0.6504, 0.8038], ["N", 0.3467, 0.1691, 0.6168], ["Zn", 0.5021, 0.3635, 0.7867], ["Zn", 0.8273, 0.9947, 0.6255], ["Zn", 0.9385, 0.442, 0.748], ["O", 0.149, 0.2934, 0.8048], ["Zn", 0.4717, 0.3138, 0.9466], ["O", 0.8288, 0.3514, 0.9193], ["Sc", 0.3024, 0.3006, 0.831], ["O", 0.7849, 0.4685, 0.764], ["O", 0.8907, 0.6333, 0.8712], ["O", 0.3211, 0.145, 0.851], ["Sc", 0.8742, 0.4913, 0.8014], ["Zn", 0.531, 0.0157, 0.6793], ["O", 0.9015, 0.3457, 0.7142], ["N", 0.1555, 0.5288, 0.6583], ["Zn", 0.8118, 0.4754, 0.9489], ["O", 0.1675, 0.3488, 0.9625], ["Sc", 0.7873, 0.9106, 0.7475], ["Sc", 0.1139, 0.1146, 0.8875], ["Zn", 0.1507, 0.654, 0.6266], ["Zn", 0.9209, 0.8147, 0.8853], ["Zn", 0.6231, 0.0118, 0.7942], ["Sc", 0.652, 0.6531, 0.6374], ["O", 0.8041, 0.8185, 0.9146], ["O", 0.5188, 0.0077, 0.6124], ["O", 0.8216, 0.3349, 0.6576], ["O", 0.8456, 0.6547, 0.8135], ["O", 0.6659, 0.8229, 0.9623], ["Zn", 0.513, 0.6922, 0.8749], ["Zn", 0.759, 0.1468, 0.7247], ["Zn", 0.0478, 0.6925, 0.8466], ["Zn", 0.4218, 0.4174, 0.8921], ["O", 0.4546, 0.9621, 0.8103]]}, "structure_after_r2scan": {"lattice_angstrom": [[9.567, 5.524, 0.0], [-9.567, 5.524, 0.0], [0.0, 0.0, 48.897]], "sites_fractional": [["Ga", 0.0002, 0.5025, 0.5714], ["Ga", 0.1696, 0.8356, 0.5738], ["Ga", 0.0008, 0.9996, 0.5762], ["Ga", 0.1708, 0.338, 0.575], ["Ga", 0.3366, 0.6713, 0.5742], ["Ga", 0.3404, 0.1697, 0.5769], ["Ga", 0.4992, 0.5031, 0.5749], ["Ga", 0.6669, 0.832, 0.5736], ["Ga", 0.5064, 0.0033, 0.574], ["Ga", 0.6691, 0.3337, 0.5727], ["Ga", 0.8313, 0.6666, 0.573], ["Ga", 0.8385, 0.1699, 0.5728], ["N", 0.1695, 0.6696, 0.5605], ["N", 0.3379, 0.0032, 0.5616], ["N", 0.1703, 0.1689, 0.5625], ["N", 0.334, 0.5032, 0.5611], ["N", 0.5027, 0.8358, 0.5607], ["N", 0.5017, 0.3364, 0.5615], ["N", 0.6653, 0.6663, 0.5603], ["N", 0.8354, 0.0003, 0.5612], ["N", 0.6711, 0.1683, 0.5602], ["N", 0.8332, 0.5016, 0.5597], ["N", 0.0014, 0.8344, 0.5612], ["N", 0.0048, 0.3362, 0.5605], ["Ga", 0.1677, 0.6677, 0.5206], ["Ga", 0.3341, 0.0011, 0.5213], ["Ga", 0.1674, 0.1668, 0.5219], ["Ga", 0.3333, 0.5003, 0.5211], ["Ga", 0.5004, 0.8338, 0.5208], ["Ga", 0.4994, 0.3335, 0.5213], ["Ga", 0.666, 0.6663, 0.5207], ["Ga", 0.834, 0.9997, 0.5211], ["Ga", 0.667, 0.1666, 0.5205], ["Ga", 0.8329, 0.5003, 0.5202], ["Ga", 0.0003, 0.8339, 0.5211], ["Ga", 0.0012, 0.3335, 0.5205], ["N", 0.0, 0.5, 0.5076], ["N", 0.1667, 0.8333, 0.5076], ["N", 0.0, 0.0, 0.5076], ["N", 0.1667, 0.3333, 0.5076], ["N", 0.3333, 0.6667, 0.5076], ["N", 0.3333, 0.1667, 0.5076], ["N", 0.5, 0.5, 0.5076], ["N", 0.6667, 0.8333, 0.5076], ["N", 0.5, 0.0, 0.5076], ["N", 0.6667, 0.3333, 0.5076], ["N", 0.8333, 0.6667, 0.5076], ["N", 0.8333, 0.1667, 0.5076], ["Ga", 0.0, 0.5, 0.4676], ["Ga", 0.1667, 0.8333, 0.4676], ["Ga", 0.0, 0.0, 0.4676], ["Ga", 0.1667, 0.3333, 0.4676], ["Ga", 0.3333, 0.6667, 0.4676], ["Ga", 0.3333, 0.1667, 0.4676], ["Ga", 0.5, 0.5, 0.4676], ["Ga", 0.6667, 0.8333, 0.4676], ["Ga", 0.5, 0.0, 0.4676], ["Ga", 0.6667, 0.3333, 0.4676], ["Ga", 0.8333, 0.6667, 0.4676], ["Ga", 0.8333, 0.1667, 0.4676], ["N", 0.1667, 0.6667, 0.4545], ["N", 0.3333, 1.0, 0.4545], ["N", 0.1667, 0.1667, 0.4545], ["N", 0.3333, 0.5, 0.4545], ["N", 0.5, 0.8333, 0.4545], ["N", 0.5, 0.3333, 0.4545], ["N", 0.6667, 0.6667, 0.4545], ["N", 0.8333, 1.0, 0.4545], ["N", 0.6667, 0.1667, 0.4545], ["N", 0.8333, 0.5, 0.4545], ["N", 0.0, 0.8333, 0.4545], ["N", 1.0, 0.3333, 0.4545], ["Ga", 0.1667, 0.6667, 0.4145], ["Ga", 0.3333, 1.0, 0.4145], ["Ga", 0.1667, 0.1667, 0.4145], ["Ga", 0.3333, 0.5, 0.4145], ["Ga", 0.5, 0.8333, 0.4145], ["Ga", 0.5, 0.3333, 0.4145], ["Ga", 0.6667, 0.6667, 0.4145], ["Ga", 0.8333, 1.0, 0.4145], ["Ga", 0.6667, 0.1667, 0.4145], ["Ga", 0.8333, 0.5, 0.4145], ["Ga", 0.0, 0.8333, 0.4145], ["Ga", 1.0, 0.3333, 0.4145], ["N", 0.0, 0.5, 0.4014], ["N", 0.1667, 0.8333, 0.4014], ["N", 0.0, 0.0, 0.4014], ["N", 0.1667, 0.3333, 0.4014], ["N", 0.3333, 0.6667, 0.4014], ["N", 0.3333, 0.1667, 0.4014], ["N", 0.5, 0.5, 0.4014], ["N", 0.6667, 0.8333, 0.4014], ["N", 0.5, 0.0, 0.4014], ["N", 0.6667, 0.3333, 0.4014], ["N", 0.8333, 0.6667, 0.4014], ["N", 0.8333, 0.1667, 0.4014], ["Ga", 0.0, 0.5, 0.3613], ["Ga", 0.1667, 0.8333, 0.3613], ["Ga", 0.0, 0.0, 0.3613], ["Ga", 0.1667, 0.3333, 0.3613], ["Ga", 0.3333, 0.6667, 0.3613], ["Ga", 0.3333, 0.1667, 0.3613], ["Ga", 0.5, 0.5, 0.3613], ["Ga", 0.6667, 0.8333, 0.3613], ["Ga", 0.5, 0.0, 0.3613], ["Ga", 0.6667, 0.3333, 0.3613], ["Ga", 0.8333, 0.6667, 0.3613], ["Ga", 0.8333, 0.1667, 0.3613], ["N", 0.1667, 0.6667, 0.3483], ["N", 0.3333, 1.0, 0.3483], ["N", 0.1667, 0.1667, 0.3483], ["N", 0.3333, 0.5, 0.3483], ["N", 0.5, 0.8333, 0.3483], ["N", 0.5, 0.3333, 0.3483], ["N", 0.6667, 0.6667, 0.3483], ["N", 0.8333, 1.0, 0.3483], ["N", 0.6667, 0.1667, 0.3483], ["N", 0.8333, 0.5, 0.3483], ["N", 0.0, 0.8333, 0.3483], ["N", 1.0, 0.3333, 0.3483], ["H", 0.3333, 1.0, 0.3274], ["H", 0.1667, 0.1667, 0.3274], ["H", 0.3333, 0.5, 0.3274], ["H", 0.5, 0.8333, 0.3274], ["H", 0.6667, 0.6667, 0.3274], ["H", 0.6667, 0.1667, 0.3274], ["H", 0.8333, 0.5, 0.3274], ["H", 0.0, 0.8333, 0.3274], ["H", 1.0, 0.3333, 0.3274], ["Ga", 0.9969, 0.4966, 0.0012], ["Ga", 0.1662, 0.831, 0.9983], ["Ga", 0.9962, 0.9965, 0.0004], ["Ga", 0.166, 0.3357, 0.0007], ["Ga", 0.3366, 0.6691, 0.0001], ["Ga", 0.3262, 0.1623, 0.0008], ["Ga", 0.4977, 0.4976, 0.9995], ["Ga", 0.6677, 0.8307, 0.0007], ["Ga", 0.4985, 0.0016, 0.0007], ["Ga", 0.6584, 0.3277, 0.9987], ["Ga", 0.8319, 0.6612, 0.9971], ["Ga", 0.8313, 0.1651, 0.9991], ["N", 0.1674, 0.6663, 0.0124], ["N", 0.3289, 0.9969, 0.013], ["N", 0.1618, 0.1659, 0.0133], ["N", 0.334, 0.502, 0.013], ["N", 0.5016, 0.8344, 0.0131], ["N", 0.4932, 0.3301, 0.0131], ["N", 0.6663, 0.6628, 0.0126], ["N", 0.8313, 0.9992, 0.0131], ["N", 0.6665, 0.1659, 0.0132], ["N", 0.8289, 0.4957, 0.0128], ["N", 0.9992, 0.8295, 0.012], ["N", 0.9974, 0.3302, 0.0134], ["Ga", 0.1669, 0.6672, 0.0528], ["Ga", 0.3324, 0.9993, 0.053], ["Ga", 0.166, 0.1666, 0.0531], ["Ga", 0.3339, 0.5005, 0.053], ["Ga", 0.5005, 0.8337, 0.0531], ["Ga", 0.4996, 0.3332, 0.0529], ["Ga", 0.6671, 0.6658, 0.0526], ["Ga", 0.8331, 0.0004, 0.053], ["Ga", 0.6673, 0.1673, 0.0529], ["Ga", 0.8321, 0.4996, 0.0525], ["Ga", 0.9997, 0.8321, 0.0523], ["Ga", 0.9992, 0.3325, 0.0531], ["N", 0.0, 0.5, 0.0662], ["N", 0.1667, 0.8333, 0.0662], ["N", 0.0, 0.0, 0.0662], ["N", 0.1667, 0.3333, 0.0662], ["N", 0.3333, 0.6667, 0.0662], ["N", 0.3333, 0.1667, 0.0662], ["N", 0.5, 0.5, 0.0662], ["N", 0.6667, 0.8333, 0.0662], ["N", 0.5, 0.0, 0.0662], ["N", 0.6667, 0.3333, 0.0662], ["N", 0.8333, 0.6667, 0.0662], ["N", 0.8333, 0.1667, 0.0662], ["Ga", 0.0, 0.5, 0.1062], ["Ga", 0.1667, 0.8333, 0.1062], ["Ga", 0.0, 0.0, 0.1062], ["Ga", 0.1667, 0.3333, 0.1062], ["Ga", 0.3333, 0.6667, 0.1062], ["Ga", 0.3333, 0.1667, 0.1062], ["Ga", 0.5, 0.5, 0.1062], ["Ga", 0.6667, 0.8333, 0.1062], ["Ga", 0.5, 0.0, 0.1062], ["Ga", 0.6667, 0.3333, 0.1062], ["Ga", 0.8333, 0.6667, 0.1062], ["Ga", 0.8333, 0.1667, 0.1062], ["N", 0.1667, 0.6667, 0.1193], ["N", 0.3333, 1.0, 0.1193], ["N", 0.1667, 0.1667, 0.1193], ["N", 0.3333, 0.5, 0.1193], ["N", 0.5, 0.8333, 0.1193], ["N", 0.5, 0.3333, 0.1193], ["N", 0.6667, 0.6667, 0.1193], ["N", 0.8333, 1.0, 0.1193], ["N", 0.6667, 0.1667, 0.1193], ["N", 0.8333, 0.5, 0.1193], ["N", 0.0, 0.8333, 0.1193], ["N", 1.0, 0.3333, 0.1193], ["Ga", 0.1667, 0.6667, 0.1593], ["Ga", 0.3333, 1.0, 0.1593], ["Ga", 0.1667, 0.1667, 0.1593], ["Ga", 0.3333, 0.5, 0.1593], ["Ga", 0.5, 0.8333, 0.1593], ["Ga", 0.5, 0.3333, 0.1593], ["Ga", 0.6667, 0.6667, 0.1593], ["Ga", 0.8333, 1.0, 0.1593], ["Ga", 0.6667, 0.1667, 0.1593], ["Ga", 0.8333, 0.5, 0.1593], ["Ga", 0.0, 0.8333, 0.1593], ["Ga", 1.0, 0.3333, 0.1593], ["N", 0.0, 0.5, 0.1724], ["N", 0.1667, 0.8333, 0.1724], ["N", 0.0, 0.0, 0.1724], ["N", 0.1667, 0.3333, 0.1724], ["N", 0.3333, 0.6667, 0.1724], ["N", 0.3333, 0.1667, 0.1724], ["N", 0.5, 0.5, 0.1724], ["N", 0.6667, 0.8333, 0.1724], ["N", 0.5, 0.0, 0.1724], ["N", 0.6667, 0.3333, 0.1724], ["N", 0.8333, 0.6667, 0.1724], ["N", 0.8333, 0.1667, 0.1724], ["Ga", 0.0, 0.5, 0.2125], ["Ga", 0.1667, 0.8333, 0.2125], ["Ga", 0.0, 0.0, 0.2125], ["Ga", 0.1667, 0.3333, 0.2125], ["Ga", 0.3333, 0.6667, 0.2125], ["Ga", 0.3333, 0.1667, 0.2125], ["Ga", 0.5, 0.5, 0.2125], ["Ga", 0.6667, 0.8333, 0.2125], ["Ga", 0.5, 0.0, 0.2125], ["Ga", 0.6667, 0.3333, 0.2125], ["Ga", 0.8333, 0.6667, 0.2125], ["Ga", 0.8333, 0.1667, 0.2125], ["N", 0.1667, 0.6667, 0.2256], ["N", 0.3333, 1.0, 0.2256], ["N", 0.1667, 0.1667, 0.2256], ["N", 0.3333, 0.5, 0.2256], ["N", 0.5, 0.8333, 0.2256], ["N", 0.5, 0.3333, 0.2256], ["N", 0.6667, 0.6667, 0.2256], ["N", 0.8333, 1.0, 0.2256], ["N", 0.6667, 0.1667, 0.2256], ["N", 0.8333, 0.5, 0.2256], ["N", 0.0, 0.8333, 0.2256], ["N", 1.0, 0.3333, 0.2256], ["H", 0.3333, 1.0, 0.2464], ["H", 0.1667, 0.1667, 0.2464], ["H", 0.3333, 0.5, 0.2464], ["H", 0.5, 0.8333, 0.2464], ["H", 0.6667, 0.6667, 0.2464], ["H", 0.6667, 0.1667, 0.2464], ["H", 0.8333, 0.5, 0.2464], ["H", 0.0, 0.8333, 0.2464], ["H", 1.0, 0.3333, 0.2464], ["O", 0.9697, 0.3838, 0.866], ["O", 0.3563, 0.1916, 0.7953], ["O", 0.495, 0.5963, 0.9098], ["O", 0.987, 0.6762, 0.6538], ["Sc", 0.8144, 0.4076, 0.8818], ["O", 0.9562, 0.9781, 0.8637], ["Zn", 0.01, 0.3554, 0.628], ["N", 0.6387, 0.3126, 0.9605], ["O", 0.2515, 0.8441, 0.8465], ["Zn", 0.2901, 0.6853, 0.7394], ["Sc", 0.3888, 0.784, 0.8361], ["Zn", 0.7456, 0.3561, 0.6939], ["O", 0.6827, 0.9968, 0.6561], ["O", 0.6752, 0.3275, 0.6105], ["Sc", 0.1642, 0.4542, 0.8787], ["Zn", 0.0184, 0.4241, 0.6817], ["Zn", 0.0623, 0.7288, 0.7453], ["Zn", 0.1692, 0.1143, 0.7839], ["Sc", 0.2991, 0.0077, 0.9341], ["O", 0.3391, 0.6858, 0.6121], ["O", 0.9895, 0.9928, 0.9626], ["O", 0.0008, 0.4932, 0.9634], ["Sc", 0.9419, 0.1773, 0.7915], ["O", 0.5662, 0.5297, 0.769], ["N", 0.8304, 0.6544, 0.958], ["Sc", 0.8244, 0.4955, 0.6335], ["O", 0.7293, 0.8233, 0.7874], ["Sc", 0.9986, 0.3329, 0.9374], ["O", 0.6122, 0.4204, 0.88], ["O", 0.9629, 0.3624, 0.7851], ["Zn", 0.9884, 0.8271, 0.9437], ["O", 0.5089, 0.4535, 0.8236], ["Sc", 0.7298, 0.5876, 0.7433], ["Zn", 0.1726, 0.1631, 0.6225], ["N", 0.1385, 0.6181, 0.7611], ["O", 0.8029, 0.0903, 0.8226], ["O", 0.7571, 0.0738, 0.7635], ["Zn", 0.9924, 0.8251, 0.6277], ["O", 0.8181, 0.6582, 0.6108], ["O", 0.1708, 0.8239, 0.9587], ["N", 0.9979, 0.9962, 0.616], ["Sc", 0.6482, 0.1571, 0.9383], ["Zn", 0.7709, 0.9255, 0.8493], ["O", 0.7632, 0.3962, 0.8331], ["O", 0.6554, 0.4834, 0.6526], ["Zn", 0.1665, 0.6499, 0.9466], ["O", 0.6587, 0.7085, 0.8447], ["O", 0.9139, 0.7719, 0.7524], ["O", 0.4908, 0.0018, 0.9632], ["O", 0.9853, 0.0408, 0.7714], ["Sc", 0.9158, 0.7109, 0.6875], ["Zn", 0.8034, 0.2381, 0.843], ["Sc", 0.7057, 0.548, 0.8452], ["Zn", 0.5097, 0.3449, 0.6283], ["O", 0.1153, 0.9468, 0.9112], ["Zn", 0.1476, 0.1739, 0.9461], ["O", 0.8337, 0.1652, 0.9606], ["Zn", 0.5394, 0.7016, 0.6978], ["Zn", 0.6952, 0.1744, 0.63], ["O", 0.9907, 0.5025, 0.6091], ["O", 0.1731, 0.344, 0.6144], ["O", 0.6652, 0.8238, 0.6117], ["O", 0.3607, 0.2418, 0.9113], ["Zn", 0.3253, 0.5319, 0.6367], ["Zn", 0.347, 0.0007, 0.628], ["Sc", 0.6671, 0.6698, 0.9395], ["Sc", 0.5675, 0.648, 0.8028], ["Sc", 0.4814, 0.2003, 0.881], ["O", 0.1043, 0.7601, 0.7062], ["O", 0.5022, 0.6711, 0.6596], ["O", 0.6689, 0.2008, 0.8723], ["Sc", 0.9228, 0.8313, 0.7927], ["O", 0.3507, 0.6836, 0.9612], ["O", 0.2481, 0.3292, 0.8693], ["O", 0.574, 0.882, 0.8602], ["O", 0.1246, 0.9338, 0.8027], ["O", 0.6743, 0.7332, 0.7246], ["Sc", 0.311, 0.0067, 0.8208], ["N", 0.4637, 0.0606, 0.9102], ["O", 0.8195, 0.7993, 0.6655], ["O", 0.17, 0.5121, 0.9186], ["N", 0.0251, 0.1764, 0.9158], ["O", 0.6631, 0.9821, 0.9206], ["O", 0.3017, 0.1509, 0.9627], ["Sc", 0.8441, 0.0014, 0.9343], ["Sc", 0.2429, 0.7358, 0.6824], ["Sc", 0.1725, 0.5162, 0.7959], ["O", 0.376, 0.9047, 0.6606], ["O", 0.4891, 0.508, 0.6128], ["O", 0.7834, 0.5366, 0.7068], ["Zn", 0.5181, 0.8554, 0.9472], ["O", 0.1723, 0.8336, 0.6122], ["Zn", 0.5693, 0.0002, 0.8877], ["O", 0.8543, 0.1786, 0.6111], ["Zn", 0.5112, 0.8402, 0.6323], ["O", 0.3232, 0.6197, 0.8625], ["O", 0.8426, 0.03, 0.7135], ["Zn", 0.3337, 0.5152, 0.9419], ["O", 0.3922, 0.7446, 0.7088], ["O", 0.4899, 0.4953, 0.9607], ["O", 0.0818, 0.585, 0.8197], ["O", 0.6268, 0.1644, 0.7051], ["Zn", 0.7881, 0.9394, 0.6803], ["O", 0.3863, 0.6503, 0.8043], ["N", 0.3488, 0.172, 0.617], ["Zn", 0.5035, 0.363, 0.7861], ["Zn", 0.8288, 0.9974, 0.6255], ["Zn", 0.9569, 0.4479, 0.7482], ["O", 0.1591, 0.2947, 0.8052], ["Zn", 0.477, 0.3153, 0.9466], ["O", 0.8331, 0.3519, 0.9194], ["Sc", 0.3117, 0.3016, 0.8313], ["O", 0.8051, 0.4761, 0.7635], ["O", 0.9023, 0.6379, 0.8711], ["O", 0.332, 0.1471, 0.851], ["Sc", 0.8845, 0.4949, 0.8019], ["Zn", 0.5465, 0.0249, 0.6794], ["O", 0.9185, 0.3513, 0.7144], ["N", 0.1718, 0.5456, 0.6597], ["Zn", 0.8159, 0.4765, 0.9487], ["O", 0.171, 0.3496, 0.9628], ["Sc", 0.7998, 0.9149, 0.7474], ["Sc", 0.1211, 0.1162, 0.8879], ["Zn", 0.1535, 0.6587, 0.6279], ["Zn", 0.9295, 0.8167, 0.8859], ["Zn", 0.6357, 0.0145, 0.7943], ["Sc", 0.6554, 0.6565, 0.6375], ["O", 0.81, 0.8199, 0.9148], ["O", 0.523, 0.0115, 0.6121], ["O", 0.8352, 0.3408, 0.6572], ["O", 0.8421, 0.6513, 0.8124], ["O", 0.6695, 0.8238, 0.9624], ["Zn", 0.5213, 0.693, 0.8749], ["Zn", 0.7746, 0.1536, 0.725], ["Zn", 0.0643, 0.6965, 0.8482], ["Zn", 0.433, 0.4192, 0.8924], ["O", 0.4653, 0.9625, 0.8102]]}, "definitions": "The barrier for holes is the channel's valence edge less the insulator's, and that for electrons is the insulator's conduction edge less the channel's. By our own rule, the glass's valence edge passes over one filled level for every 20 anions, which in oxides usually puts it 0.2 to 0.7 eV under the highest, and with nitrogen can put it further. Its conduction edge passes over up to as many empty levels that are spread over fewer than ten atoms.", "run_times": ["r²SCAN and HSE06 on the channel's crystal (4 atoms): 11 s on 16 vCPUs (Intel Xeon).", "melt, quench and vibrations of the glass with PET-MAD, 6 runs (124 atoms): 908 to 1,030 s each on 4 vCPUs (Intel Xeon).", "r²SCAN relaxation of the glass in the DFT code, 6 runs (124 atoms): 237 to 978 s each on 16 vCPUs (Intel Xeon).", "levels of the glass in the DFT code, once with HSE06 and twice with dielectric-dependent PBE0, 6 runs (124 atoms): 455 to 862 s each on 16 vCPUs (AMD EPYC, Intel Xeon).", "melt and quench of the insulator on the channel with PET-MAD, 10 runs (305 atoms): 1,320 to 2,034 s each on 16 vCPUs (AMD EPYC).", "r²SCAN relaxation of the stack in the DFT code, 10 runs (395 atoms): 341 to 749 s each on 16 vCPUs (AMD EPYC, Intel Xeon)."]}